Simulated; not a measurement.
{"formula": "MgCdTe2", "space_group": "R3m", "property": "Seebeck coefficient against doping and temperature", "of": {"carriers": "electrons"}, "method": {"name": "Boltzmann equation at a constant relaxation time, on r²SCAN's bands with spin–orbit coupling and without rVV10", "program": "The DFT code and BoltzTraP2 26.3.1"}, "notes": ["BoltzTraP2 interpolated the bands from 129 k-points that symmetry leaves distinct, and misses further points near the edges by about 1 meV.", "Each mass is that of one parabolic band with as many electrons and the same conductivity or Seebeck coefficient.", "The values without an axis are for grains of all orientations side by side.", "While one sign of carrier conducts, the coefficient depends on how the relaxation time changes with energy, and not on its length. The second set of values has scattering in proportion to the density of states, which in doped crystals missed measurements by more, nearly always falling short, and sometimes had the wrong sign.", "Doping only moves the Fermi level in the static crystal's bands, which is crude at 10²¹ per cm³. Phonon drag and polarons are left out, and whether the crystal can be so doped or so heated isn't calculated.", "The remaining notes are on the crystal's structure and ground state.", "The gap in r²SCAN+rVV10 is typically 20 to 30% too narrow, by our tests.", "With spin–orbit coupling a gap in r²SCAN+rVV10 is usually too narrow, so it needn't be nearer the real one than the gap without."], "caution": "Some of these results are doubtful; see the notes after them.", "structure": {"cell": {"a": 4.585, "c": 22.399}, "sites": [["Mg", "3a", 0, 0, 0], ["Cd", "3a", 0, 0, 0.4986], ["Te", "3a", 0, 0, 0.3725], ["Te", "3a", 0, 0, 0.8755]], "relaxed_in": "r²SCAN+rVV10", "starting_structure": "a calculated one from the Alexandria database"}, "values": {"net_doping_per_cm3": [1e+18, 1e+19, 1e+20, 1e+21], "seebeck_coefficient_microvolt_per_K": {"300 K": [-248, -91, -25, null], "600 K": [-339, -158, -50, null], "900 K": [-396, -208, -79, null]}, "seebeck_coefficient_with_scattering_by_density_of_states_microvolt_per_K": {"300 K": [-199, -55, -4, null], "600 K": [-282, -107, -11, null], "900 K": [-334, -148, -19, null]}, "seebeck_coefficient_by_axis_microvolt_per_K": {"a": {"300 K": [-249, -91, -26, null], "600 K": [-340, -159, -52, null], "900 K": [-397, -210, -80, null]}, "c": {"300 K": [-247, -89, -23, null], "600 K": [-336, -156, -46, null], "900 K": [-392, -204, -74, null]}}, "conductivity_over_relaxation_time_1e18_per_ohm_m_s": {"300 K": [0.18, 1.7, 12, null], "600 K": [0.17, 1.6, 12, null], "900 K": [0.16, 1.5, 11, null]}, "conductivity_over_relaxation_time_by_axis_1e18_per_ohm_m_s": {"a": {"300 K": [0.2, 1.9, 13, null], "600 K": [0.19, 1.8, 13, null], "900 K": [0.17, 1.7, 13, null]}, "c": {"300 K": [0.15, 1.4, 9.1, null], "600 K": [0.14, 1.3, 8.9, null], "900 K": [0.13, 1.2, 8.5, null]}}, "undoped_seebeck_coefficient_microvolt_per_K": {"900 K": -603}, "undoped_seebeck_coefficient_with_scattering_by_density_of_states_microvolt_per_K": {"900 K": -914}, "undoped_seebeck_coefficient_by_axis_microvolt_per_K": {"a": {"900 K": -569}, "c": {"900 K": -701}}, "undoped_conductivity_over_relaxation_time_1e18_per_ohm_m_s": {"900 K": 0.00016}, "undoped_conductivity_over_relaxation_time_by_axis_1e18_per_ohm_m_s": {"a": {"900 K": 0.00018}, "c": {"900 K": 0.00012}}, "undoped_carriers_of_each_sign_per_cm3": {"900 K": 840000000000000.0}, "fermi_level_above_the_conduction_band_bottom_eV": {"300 K": [0.0, 0.11, 0.42, null], "600 K": [-0.07, 0.08, 0.41, null], "900 K": [-0.16, 0.04, 0.39, null]}, "conductivity_mass_in_electron_masses": {"300 K": [0.15, 0.16, 0.24, null], "600 K": [0.16, 0.17, 0.24, null], "900 K": [0.18, 0.19, 0.25, null]}, "seebeck_mass_in_electron_masses": {"300 K": [0.14, 0.15, 0.18, null], "600 K": [0.15, 0.15, 0.18, null], "900 K": [0.16, 0.16, 0.2, null]}, "highest_power_factor_over_relaxation_time_1e10_W_per_m_K2_s": {"300 K": 1.5, "600 K": 4.1, "900 K": 7.6}, "doping_at_that_power_factor_per_cm3": {"300 K": 5e+18, "600 K": 1e+19, "900 K": 2e+20}, "seebeck_coefficient_at_that_power_factor_microvolt_per_K": {"300 K": -132, "600 K": -136, "900 K": -69}, "with_a_coefficient_of_at_least_100_microvolt_per_K": {"highest_power_factor_over_relaxation_time_1e10_W_per_m_K2_s": {"900 K": 7.4}, "doping_at_that_power_factor_per_cm3": {"900 K": 3e+19}, "seebeck_coefficient_at_that_power_factor_microvolt_per_K": {"900 K": -133}}, "gap_of_these_bands_eV": 1.64}, "ground_state": {"method": "r²SCAN+rVV10", "program": "dft", "energy_above_hull_meV_per_atom": 2, "magnetic_order": "none"}, "notes_on_the_results": {"notes": ["The bands have a gap of 1.64 eV, against a gap of 1.89 eV without spin–orbit coupling.", "Within 0.3 eV of their bottom, the conduction bands have minima at Γ (one valley).", "The undoped values hang on the gap, and the coefficient above all on the assumption that electrons and holes have the same relaxation time. At 900 K they hold only for a perfect crystal, since a real one's defects can outnumber so few carriers. At 900 K the coefficient can be tens of μV/K off, since the sums count no state over 18 kT from the Fermi level. At 300 and 600 K the gap is too wide for the sums to give them.", "A null Seebeck coefficient at one doping is where the Fermi level would lie over 0.5 eV beyond the gap, which wasn't calculated.", "The highest power factor is sought among the dopings of 10¹⁷ to 10²¹ per cm³ that give the coefficient the carriers' own sign, and leave the Fermi level within 0.5 eV of the gap. At 900 K it is still rising at one of those limits. At 900 K its coefficient is under 100 μV/K in size, so the carriers' own conduction of heat would leave a poor thermoelectric."], "on_the_method": {"known_error": "In our only tests with gaps over 1 eV in r²SCAN, on three oxides and TiCoSb, whose gaps reach 2.2 eV, it fell short of all 14 measured coefficients, typically by a third."}}, "run_times": {"this_property": ["r²SCAN single point, 2 runs (4 atoms): 4 s (64 k-points) and 8 s (256 k-points) on 4 vCPUs (AMD EPYC).", "r²SCAN single point with band energies, 2 runs (4 atoms, 64 k-points): 5 s (bands at 3 k-points) and 11 s (bands at 68 k-points) on 4 vCPUs (AMD EPYC).", "r²SCAN+SOC single point with band energies, 4 runs (4 atoms, 64 k-points): from 11 s (bands at 16 k-points) to 19 s (bands at 62 k-points) on 4 vCPUs (AMD EPYC), summing to 59 s.", "BoltzTraP2, band interpolation and Boltzmann transport (4 atoms, 12 bands, 129 irreducible k-points): 9 s on 4 vCPUs (AMD EPYC).", "BoltzTraP2, band interpolation and search for valleys (4 atoms, 12 bands, 129 irreducible k-points): 10 s on 4 vCPUs (Intel Xeon).", "Together these used 7.1 vCPU-minutes."]}}